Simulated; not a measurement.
{"formula": "RbNaSr2Br6", "space_group": "R3", "property": "Bader charges", "method": {"name": "r²SCAN+rVV10, with Bader's analysis of the density", "program": "our DFT code", "known_error": "In our tests on over 100 crystals, our DFT code's and VASP's mean charges of an element differed by 0.01 e in the median, and by about 0.3 e at most, in perchlorates, where our DFT code's match a calculation with all the electrons."}, "notes": ["A Bader charge is not an oxidation state: in a salt it's usually smaller, and in an alloy it also counts how the atoms share the space.", "Our own script averages the atoms' charges, and gives any maximum of the density on a bond between two like atoms of a non-metal or metalloid to those atoms.", "The remaining notes are on the crystal's structure and ground state.", "The gap of a halide in r²SCAN+rVV10 is typically 25 to 35% too narrow, by our tests."], "values": {"mean_charges_e": {"Rb": 0.85, "Na": 0.89, "Sr": 1.6, "Br": -0.82}, "mean_basin_volumes_Å3": {"Rb": 29.0, "Na": 10.3, "Sr": 19.7, "Br": 46.0}}, "structure": {"cell": {"a": 7.854, "c": 20.543}, "sites": [["Rb", "3a", 0, 0, 0], ["Na", "3a", 0, 0, 0.4795], ["Sr", "3a", 0, 0, 0.2787], ["Sr", "3a", 0, 0, 0.7889], ["Br", "9b", 0.0022, 0.3159, 0.8769], ["Br", "9b", 0.0241, 0.6111, 0.0461]], "relaxed_in": "r²SCAN+rVV10", "starting_structure": "a calculated one from the Alexandria database"}, "ground_state": {"method": "r²SCAN+rVV10", "program": "our DFT code", "energy_above_hull_meV_per_atom": 72, "magnetic_order": "none"}, "notes_on_the_results": {"notes": ["The basins leave out 3% of the cell, where the density is under 0.001 electrons per bohr³."]}, "run_times": {"this_property": ["Our DFT code, r²SCAN+rVV10 single point with Bader charges (10 atoms, 5×5×5 k-mesh): 60 s on 4 vCPUs (Intel Xeon)."]}}